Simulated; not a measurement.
{"step": "TiI4* + SiCl3* → TiI3* + SiCl3I*", "face": "Ti₅Si₃(0001)", "about": "Part of a network of reactions for the thermal atomic layer deposition of Ti5Si3 on itself. The slab was cut from the crystal at rev-vdW-DF2's lattice (a = 7.444, c = 5.105 Å), and is 7.7 Å thick, with its lowest 53% of atoms held and Si and Ti outermost. In rev-vdW-DF2 it had the lowest surface energy of 13 endings of 3 low-index faces that aren't polar, each in its smallest cell, at chemical potentials midway between those of the film's equilibria with its two neighbouring solids. It's a magnet in rev-vdW-DF2, with up to 0.3 μB on an atom, and the learned potentials that proposed its structures take no spin. In rev-vdW-DF2's tests of this slab with Cl, CO and an adatom, a finer k-mesh than the energies' moved an energy of adsorption by up to 0.005 eV (0.2%), and more held layers by 0.08 eV (3.8%), where the percentages are of those energies' mean size. The moments lie in the slab's held underside, and the calculated crystal has none. They vary by a few μB a cell with the method and the k-mesh, at little cost in energy. r²SCAN+rVV10 would make the clean slab a stronger magnet, and 10 meV an atom lower than without spin, but that state isn't used.", "method": "Plane-wave PAW DFT in our DFT code. rev-vdW-DF2 made the structures and vibrations, from starts that learned potentials proposed, and r²SCAN+rVV10, optB88-vdW and RPBE are single points on those structures. optB88-vdW is close kin to rev-vdW-DF2, so their agreement shows little, and RPBE has no dispersion, so it binds large fragments too weakly. A star marks what is adsorbed. Each fragment is alone in its cell on a clean face, where a film that grows is crowded and rough. Energies are electronic, with no zero-point energy unless they say so. The slab is Ti54Si36, with its lowest 48 atoms held, in a cell of 1.44 nm² by 25 Å, with a dipole correction. Its k-mesh is 2×2 shifted for structures and 3×3 shifted for energies, which are extrapolated from a Gaussian smearing of 0.2 eV. Each energy had a search for lower electronic states. rev-vdW-DF2's also tested for a magnet, and the other methods have spin only where it found one. Wavenumbers are with the slab held still, so by the reduced mass the stretch of a bond to one of its atoms is too low, by up to about half where that atom is much the lighter. Reactants and products are each at their lowest found, and apart, from runs that aren't among those timed here. For a metal complex that any cycle doses, a whole silane, H2, O2, O3 and N2O, that is only among the forms in which it lands from the gas. Atoms count as bonded within 1.22 times the sum of their covalent radii plus 0.1 Å, and hollows of different stacking aren't told apart.", "search": "The learned potential PET-MAD began 36 scans and 80 guesses with the bonds half made, and refined the lowest, which it also tried at 24 other places. Another learned potential climbed from 32 copies of the lowest tops. A second search began from a low pose of TiI4* that DFT had relaxed. DFT tried 3 of the lowest paths, and a lower one may exist. Moves between sites and conformers are taken to be faster than the step. One calculator jumped between all these structures, which is the likely cause of any warning on its trajectory's energy.", "known_errors": ["Against 15 barriers of small molecules on Ru, Rh, Ir and NiAl, derived from measurements (three are those of functionals that match molecular beams, one of them RPBE), the mean absolute error was 0.41 eV (46% of the mean size) in rev-vdW-DF2, 0.50 (55%) in r²SCAN+rVV10, 0.35 (39%) in optB88-vdW and 0.16 (18%) in RPBE. On average rev-vdW-DF2 put the 7 from the gas 0.56 eV (77%) too low, the 5 splittings on the surface 0.29 eV (31%) too low and the 3 recombinations 0.28 eV (22%) too high. In rev-vdW-DF2, 29 differences between them of over 0.2 eV (0.87 on average) were 58% off, and 86% had the right sign. So rev-vdW-DF2 missed our pass mark (0.2 eV and 25%, with differences under 50% off and 85% right in sign). RPBE met it. Trends between faces are barely tested. No measured case had a halogen, a precursor or a large ligand, or was on Mo or a silicide.", "In all 26 whole reactions that were checked against tabulated enthalpies (of metal halides, carbonyls and RuO₄), all four methods put the way from the gaseous precursor to the film too far uphill, by a mean 1.6 to 1.9 eV a molecule (47% to 57% of the mean size). Their spread doesn't show this error, and how it's shared among the steps is unknown.", "A random 162 steps were searched again on PET-MAD alone, about three times as hard and from another seed. In rev-vdW-DF2 its top was over 0.1 eV lower (about 14% of a typical barrier) in 24, and that much higher in 11. Only 10 of the lower ones were converged saddles that lead to the products, and those were at most 0.5 eV lower.", "As a test of the program alone, VASP made r²SCAN+rVV10 single points on the same structures for 1099 steps of smaller fragments without spin. Its barriers differed from our DFT code's by a mean 0.004 eV (0.6% of their mean size), and by at most 0.03."], "outcome": "The top is a saddle that was converged on DFT's forces, with a negative curvature along its mode. DFT relaxations from its two sides gave the structures before and after it. Those could stop at 0.05 eV/Å, so either may be a shelf and no true minimum.", "top_above_the_reactants_eV": {"rev-vdW-DF2": 1.58, "r²SCAN+rVV10": 1.72, "optB88-vdW": 1.51, "RPBE": 1.65, "range": "0.21 eV, 13% of their mean size (0.21 eV without RPBE)"}, "reaction_energy_eV": {"rev-vdW-DF2": 0.3, "r²SCAN+rVV10": 0.36, "optB88-vdW": 0.27, "RPBE": -0.06, "range": "0.42 eV, 170% of their mean size (0.09 eV without RPBE)", "signs": "differ, but only by RPBE's"}, "rates": {"about": "By transition-state theory, at kT/h over the highest in free energy of the top and the two sides, with no tunnelling, diffusion or count of equivalent paths. Where two fragments meet, a constant is per site, and is to be multiplied by both coverages. The adsorbate's atoms vibrate harmonically on a rigid slab, with imaginary modes and those under 50 cm⁻¹ raised to that, which understates the entropy of what is loosely bound.", "°C": [200, 300, 400], "forward": {"rev-vdW-DF2_zero_point_change_to_the_top_eV": -0.02, "rev-vdW-DF2_prefactor_over_the_top_at_300_°C_per_s": "2.2e+12", "log10_rate_constant_per_s": {"rev-vdW-DF2": [-4.3, -1.4, 0.7], "r²SCAN+rVV10": [-5.8, -2.6, -0.4], "optB88-vdW": [-3.5, -0.7, 1.2], "RPBE": [-5.1, -2.0, 0.1], "range": [2.3, 1.9, 1.6], "range_without_RPBE": [2.3, 1.9, 1.6]}}, "backward": {"rev-vdW-DF2_zero_point_change_to_the_top_eV": 0.0, "rev-vdW-DF2_prefactor_over_the_top_at_300_°C_per_s": "5.3e+11", "log10_rate_constant_per_s": {"rev-vdW-DF2": [-1.9, 0.4, 2.1], "r²SCAN+rVV10": [-2.7, -0.2, 1.6], "optB88-vdW": [-1.4, 0.9, 2.5], "RPBE": [-6.5, -3.3, -1.1], "range": [5.1, 4.2, 3.6], "range_without_RPBE": [1.3, 1.1, 0.9]}}}, "in_rev-vdW-DF2": {"apart": {"TiI4*": "Ti to 1 Si and 2 Ti; I to 1 Ti (×3); I to 3 Ti", "SiCl3*": "Cl to 1 Ti (×3); Si to 3 Ti", "TiI3*": "Ti to 3 Si and 4 Ti; I to 1 Ti (×3)", "SiCl3I*": "Cl to 1 Ti (×2); Si to 2 Ti; I to 1 Ti"}, "along_the_path": {"before": {"eV_against_the_top_on_the_structures_mesh": -1.57, "parting_Ti1–I3_Å": 2.63, "forming_I3–Si7_Å": 5.0, "bonded": "Ti to 1 Si and 2 Ti; I to 3 Ti; I to 1 Ti (×2); Cl to 1 Ti (×3); Si to 3 Ti"}, "top": {"eV_against_the_top_on_the_structures_mesh": 0.0, "parting_Ti1–I3_Å": 3.81, "forming_I3–Si7_Å": 2.65, "bonded": "Ti to 1 Si and 1 Ti; I to 2 Ti; I to 1 Ti (×2); Cl to 1 Ti (×3); Si to 2 Ti"}, "after": {"eV_against_the_top_on_the_structures_mesh": -0.09, "parting_Ti1–I3_Å": 5.33, "forming_I3–Si7_Å": 2.53, "bonded": "Ti to 1 Si and 2 Ti; I to 2 Ti; I to 1 Ti (×2); Cl to 1 Ti (×3); Si to 3 Ti"}}, "at_the_top": {"bonds_to_the_slab_Å": {"Ti1–Si(s)": [2.43], "Ti1–Ti(s)": [2.89], "I2–Ti(s)": [2.83, 3.09], "I4–Ti(s)": [2.81], "I5–Ti(s)": [2.82], "Cl6–Ti(s)": [2.45], "Si7–Ti(s)": [2.65, 2.68], "Cl8–Ti(s)": [2.46], "Cl9–Ti(s)": [2.67]}, "own_bonds_Å": {"Ti1–I2": 2.82, "Ti1–I4": 2.73, "Ti1–I5": 2.78, "I3–Si7": 2.65, "Cl6–Si7": 2.34, "Si7–Cl8": 2.32, "Si7–Cl9": 2.23}, "bader_charge_e": -1.66, "bader_charges_e": {"Ti1": 1.22, "I2": -0.55, "I3": -0.38, "I4": -0.52, "I5": -0.49, "Cl6": -0.66, "Si7": 1.09, "Cl8": -0.66, "Cl9": -0.7}, "work_function_eV": {"clean": 4.54, "with_it": 4.74}, "d_band_centre_of_the_bonded_atoms_when_clean_eV": 0.95, "moment_of_the_cell_μB": {"clean": 2.07, "with_it": 1.89}, "largest_move_of_a_slab_atom_Å": 0.32, "wavenumbers_cm-1": "30i 30 32 37 45 51 67 72 83 89 92 94 101 108 132 134 154 170 172 189 192 218 229 241 301 309 351", "structure_Å": "Ti1 0.00 0.00 1.95; I2 2.17 1.76 2.30; I3 -1.68 2.88 3.78; I4 -2.17 -1.42 2.80; I5 1.85 -1.91 2.77; Cl6 -4.48 1.90 2.24; Si7 -3.36 3.95 2.04; Cl8 -2.10 5.88 2.29; Cl9 -5.20 5.04 2.64; Ti(s) 1.06 1.50 -0.29; Si(s) 0.06 -0.88 -0.31; Ti(s) 4.10 1.56 -0.11; Ti(s) -2.21 -2.08 0.07; Ti(s) 2.51 -1.38 0.08; Ti(s) -3.90 2.45 -0.08; Ti(s) -2.28 5.21 -0.07; Ti(s) -5.48 5.21 -0.01"}}, "doubts": ["Some of these results are doubtful; see the notes after them."], "notes_on_the_results": {"doubts": ["TiI4* has no spin in r²SCAN+rVV10, which would make the slab a stronger magnet. Its energy includes rev-vdW-DF2's change with spin less the clean slab's, of -0.01 eV.", "TiI4* had the program's warning on its electronic state: unconfirmed state.", "SiCl3* has no spin in r²SCAN+rVV10, which would make the slab a stronger magnet. Its energy includes rev-vdW-DF2's change with spin less the clean slab's, of -0.01 eV.", "SiCl3* had the program's warning on its electronic state: unconfirmed state.", "TiI3* has no spin in r²SCAN+rVV10, which would make the slab a stronger magnet. Its energy includes rev-vdW-DF2's change with spin less the clean slab's, of -0.06 eV.", "SiCl3I* has no spin in r²SCAN+rVV10, which would make the slab a stronger magnet. Its energy includes rev-vdW-DF2's change with spin less the clean slab's, of -0.02 eV.", "SiCl3I* had the program's warning on its electronic state: unconfirmed state.", "The top has no spin in r²SCAN+rVV10, which would make the slab a stronger magnet. Its energy includes rev-vdW-DF2's change with spin less the clean slab's, of -0.02 eV.", "The top had the program's warning on its electronic state: unconfirmed state."]}, "run_times": ["a search for a fragment's poses with the learned potential PET-MAD (95 atoms): 1,483 s on 16 vCPUs (Intel Xeon).", "a search for a step's saddles with the learned potential PET-MAD, 2 runs (99 atoms): 2,350 to 7,578 s each on 16 vCPUs (AMD EPYC, Intel Xeon).", "rev-vdW-DF2 search for a saddle and its ends in our DFT code, with the learned potential PET-MAD choosing the steps, 3 runs (99 atoms): 1,603 to 3,278 s each on 16 vCPUs (AMD EPYC, Intel Xeon).", "rev-vdW-DF2 relaxation of a slab in our DFT code (90 atoms): 360 s on 16 vCPUs (AMD EPYC).", "rev-vdW-DF2 single point on a slab in our DFT code, with a search for lower electronic states, 5 runs (90 to 99 atoms): 38 to 9,352 s each on 16 vCPUs (AMD EPYC, Intel Xeon).", "r²SCAN+rVV10 single point on a slab in our DFT code, with a search for lower electronic states, 2 runs (90 to 99 atoms): 334 to 421 s each on 16 vCPUs (Intel Xeon).", "optB88-vdW single point on a slab in our DFT code, with a search for lower electronic states, 2 runs (90 to 99 atoms): 688 to 889 s each on 16 vCPUs (AMD EPYC).", "RPBE single point on a slab in our DFT code, with a search for lower electronic states, 2 runs (90 to 99 atoms): 1,000 to 1,175 s each on 16 vCPUs (AMD EPYC).", "searches for saddles and their ends with a learned potential, and not DFT (99 atoms): 29 s on one shared H100.", "rev-vdW-DF2 force constants of an adsorbate by finite differences in our DFT code, 2 runs (99 atoms): 1,219 to 1,405 s each on 16 vCPUs (Intel Xeon)."]}